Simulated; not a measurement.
{"formula": "NbCrGe", "space_group": "P-62m", "property": "core-level shift in X-ray photoemission", "of": {"line": "Ge 3d", "reference": "germanium, in space group 227"}, "method": {"name": "r²SCAN without spin–orbit coupling, with a core electron lifted to the Fermi level on one atom in a supercell of 81 atoms, and the valence electrons relaxed (ΔSCF). Our own script subtracts the reference crystal's result", "program": "VASP 6.6.1, with our DFT code and pydefect 0.10.1 for a charged supercell's images", "known_error": "Our only tests on magnets were ten lines of Fe, Co, Ni, NiO, Co₃Sn₂S₂, CuBi₂O₄ and VN (to which r²SCAN gives moments), of which divalent Cu's lay 1.5 eV below the measured one, and the others from 0.7 below to 0.4 above, while in ionic oxides without moments most lines were about 1 eV too high."}, "notes": ["The reference is counted from its valence band's top, so the shift is higher than it would be from its Fermi level, by up to its gap. The reference's hole is corrected for its periodic images, and that is subtracted with it.", "The sites of Ge are numbered as the structure lists them, and a value without a site is the mean over its atoms.", "A positive shift is a higher binding energy than the reference's. The initial-state part is from the level's depth in the ground state, and the screening part is positive where the hole is screened less well than in the reference. Satellites, vibrations and surfaces are left out.", "The level's depth is from the crystal's own cell, and the screening part from two runs of the supercell with the same settings, with the hole and without. There the hole's atom is a species of its own, and the others may have softer PAW files.", "The reference was calculated at its measured structure.", "The remaining notes are on the crystal's structure and ground state.", "r²SCAN puts the magnetic metals Cr, Fe and Co too low in energy beside many of their compounds, so one that has been made can seem unstable, most of all where that element is among its competing phases.", "r²SCAN can give a metal moments that are too large, or that the real one lacks, and can choose the wrong order.", "r²SCAN's large moments on Cr made several metals' volumes over 5% too large in our tests."], "caution": "The crystal's structure or ground state is in some doubt; see the notes after the results.", "values": {"binding_energy_from_the_fermi_level_eV": 28.38, "binding_energy_shift_eV": -0.98, "initial_state_part_eV": -0.72, "screening_part_eV": -0.26, "binding_energy_from_the_fermi_level_by_site_eV": {"Ge1": 28.28, "Ge2": 28.43}, "binding_energy_shift_by_site_eV": {"Ge1": -1.08, "Ge2": -0.93}, "initial_state_part_by_site_eV": {"Ge1": -0.81, "Ge2": -0.67}, "screening_part_by_site_eV": {"Ge1": -0.28, "Ge2": -0.26}, "counted_from": "the Fermi level", "reference_counted_from": "the valence band's top"}, "structure": {"cell": {"a": 6.617, "c": 3.686}, "sites": [["Nb", "3f", 0.4159, 0, 0], ["Cr", "3g", 0.7512, 0, 0.5], ["Ge", "1a", 0, 0, 0], ["Ge", "2d", "1/3", "2/3", 0.5]], "relaxed_in": "r²SCAN", "starting_structure": "a calculated one from the Materials Project"}, "ground_state": {"method": "r²SCAN", "program": "our DFT code", "energy_above_hull_meV_per_atom": 13, "magnetic_order": "ferromagnetic"}, "notes_on_the_results": {"notes": ["The spins were started in the crystal's ferromagnetic order. The reference, germanium, is calculated with no moments allowed, so any shift includes what the moments themselves do.", "The remaining notes are on the crystal's structure and ground state.", "Learned potentials relaxed some other structures of this formula and put them higher, and DFT didn't calculate them, so one may still be lower."]}, "run_times": {"this_property": ["Our DFT code, r²SCAN DFPT permittivity and Born charges with their ground state (2 atoms, 9×9×9 k-mesh, further k-points of its own for the field's response): 6 s on 4 vCPUs (AMD EPYC).", "pydefect, image-charge correction: 3 s on 4 vCPUs (AMD EPYC).", "Its runs, timed or not, include those on its reference."]}}